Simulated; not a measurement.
{"property": "migration barrier of a dopant or an impurity", "host": "BAs", "host_structure": "zinc-blende", "guest": "Au", "defect": "interstitial Au", "charge": -1, "unpaired_electrons": 0, "choice_of_charge": "A rough first look in r²SCAN tried the charges +3, +1, 0 and −1, and set aside +3, for which it had no lowest form that held its carriers. This one was taken as the lowest of the rest over part of the gap. It needn't be the stable one at a given Fermi level.", "definition": "The highest point of the lowest path that was found on which the guest can travel without end in at least one direction, counted from the defect's lowest form (a form is a relaxed local minimum), at a fixed charge and spin. As for diffusion in equilibrium, the path needn't pass through that form, though a guest that starts there has to get out of it first. The guest may take a host atom's site while that atom stays beside it (within 3.3 Å for the lowest form, unless the path has a lower one, and about 4.7 Å on the way, or 0.3 Å more in the larger cell). It leaves out the energy to form the defect, and any trapping at others.", "method": "Plane-wave PAW DFT in our DFT code, on the host's r²SCAN lattice, with the supercell fixed and all atoms free. Forms were relaxed from many starts and joined by climbing-image elastic bands, in r²SCAN at 420 eV, in 64 sites with 2×2×2 k-points. The search then went on from its low forms and hops in 216 sites with one mean-value k-point. In all it took 148 relaxations and 113 bands in r²SCAN. r²SCAN's barrier is from single points on the deciding structures, at 520 eV with 2×2×2 k-points. HSE06's adds to each of those the change from r²SCAN to HSE06 in the 64-site cell, where both relaxed the forms and the bands. HSE06 had no search of its own. The barrier has no spin polarisation. Single points at 420 eV, with the searches' k-points, then tested the lowest form and the highest saddle against r²SCAN's triplet and, if that lay under 2.5 eV above, against a start with opposite spins. Warnings about magnetism can come from those. A charged cell has a uniform background, and no correction, which would nearly cancel in a barrier. There is no zero-point, thermal, spin–orbit or added dispersion term.", "known_errors": "Against measured barriers of interstitials, r²SCAN missed 13 in covalent semiconductors, mostly silicon, by 0.11 eV on average (at worst 0.75 too low); 5 of H, Li and He in TiO₂, SnO₂ and In₂O₃ by 0.42 eV on average (at worst 1.15 too low); and 10 loosely measured ones, most in nitrides, by 0.43 eV on average (at worst 1.15 too low). HSE06 did about as well. None was of a halogen or in HfO₂, ZrO₂ or Al₂O₃, and a measured barrier can include trapping or be along a harder direction. The search can miss a lower form or path. A second one, with other random starts and twice the effort, moved 3 of 97 barriers by over 0.1 eV. VASP, on the same structures, came within 0.02 eV of 18 r²SCAN barriers of closed-shell defects in hosts with a gap, on average, and 0.11 at worst.", "migration_barrier_eV": {"r2SCAN": 1.71, "HSE06": 1.78}, "r2SCAN_barrier_is_for_travel": "within the (1 1 -1) plane", "directions": {"about": "These are r²SCAN's as relaxed, and those by extent count from form A. Directions and planes are in the conventional cell, and stand for their equivalents, which together may span more dimensions than one path does. All but the lowest had a lighter search, and so are upper bounds.", "r2SCAN_barriers_by_extent_of_travel_eV": {"within the (1 1 -1) plane": 1.74, "in all three dimensions": 1.87}, "if_it_never_rests_on_a_host_site": {"r2SCAN_barrier_eV": 0.82, "from_a_form_whose_r2SCAN_energy_is_eV": 0.91, "which_is": "Au between the sites. Nearest to the guest are 1 B at 2.08 Å, 1 B at 2.32 Å and 2 As at 2.32 to 2.41 Å."}}, "path": {"about": "Structures and energies here are r²SCAN's as relaxed, before the final single points, and energies count from form A. A letter stands for all of a form's copies by symmetry, and a hop may be taken either way. Up to five of the lowest forms are listed, with those on the path. Other atoms than those named may lie well off their sites.", "forms": {"A": {"r2SCAN_energy_eV": 0.0, "is": "Au 0.5 Å from a site of B, with a displaced B atom 2.3 Å from it. Nearest to the guest are 1 B at 2.26 Å and 4 As at 2.32 to 2.50 Å."}, "B": {"r2SCAN_energy_eV": 0.03, "is": "Au on a site of B, with a displaced B atom 2.0 Å from it. Nearest to the guest are 1 B at 2.02 Å and 4 As at 2.38 to 2.40 Å."}, "C": {"r2SCAN_energy_eV": 0.06, "is": "Au 0.5 Å from a site of B, with a displaced B atom 2.1 Å from it. Nearest to the guest are 1 B at 2.12 Å and 4 As at 2.35 to 2.48 Å."}, "D": {"r2SCAN_energy_eV": 0.65, "is": "Au 0.4 Å from a site of B, with a displaced B atom 2.1 Å from it. Nearest to the guest are 1 B at 2.12 Å and 4 As at 2.33 to 2.47 Å."}, "E": {"r2SCAN_energy_eV": 0.91, "is": "Au between the sites. Nearest to the guest are 1 B at 2.08 Å, 1 B at 2.32 Å and 2 As at 2.32 to 2.41 Å."}, "F": {"r2SCAN_energy_eV": 1.17, "is": "Au between the sites, with a displaced As atom 2.2 Å from it. Nearest to the guest are 2 B at 2.01 to 2.16 Å and 1 As at 2.24 Å."}, "G": {"r2SCAN_energy_eV": 1.58, "is": "Au between the sites. Nearest to the guest are 3 B at 2.14 to 2.21 Å and 3 As at 2.38 to 2.53 Å."}}, "hops": [{"hop": 1, "between": ["F", "G"], "largest_moves": "Au by 1.0 Å", "r2SCAN_energies_along_it_eV": [1.17, 1.37, 1.74, 1.66, 1.63], "is_the_highest": true}, {"hop": 2, "between": ["F", "F"], "largest_moves": "Au by 1.4 Å", "r2SCAN_energies_along_it_eV": [1.18, 1.28, 1.46, 1.3, 1.18]}], "a_sequence_of_hops_that_repeats": [1, 1, 2], "at_the_highest_saddle": "Nearest to the guest are 3 B at 2.09 to 2.29 Å and 3 As at 2.37 to 2.56 Å.", "r2SCAN_top_of_the_lowest_path_found_that_passes_through_A_as_relaxed_eV": 1.87}, "r2SCAN_as_relaxed_by_sites_in_the_supercell_eV": {"64": 1.68, "216": 1.74, "64, for the larger cell's form and saddle": 1.68}, "structures": {"about": "The cells are the host's r²SCAN ones. The atoms are those within 4.5 Å of the guest, in Å from it, as r²SCAN relaxed them. The saddle needn't lie beside the lowest form.", "space_group": "F-43m (216)", "conventional_cell_ang": [[4.784, 0.0, 0.0], [0.0, 4.784, 0.0], [0.0, 0.0, 4.784]], "supercell_ang": [[0.0, -14.351, 0.0], [-14.351, 0.0, 0.0], [0.0, 0.0, -14.351]], "lowest_form": ["Au 0.00 0.00 0.00", "B -1.55 0.51 1.57", "As -1.02 -1.85 0.97", "As 1.70 1.34 1.00", "As -1.01 1.33 -1.72", "As 1.51 -1.27 -1.53", "B -2.17 -0.81 2.13", "B -2.11 2.52 -0.48", "B 0.48 2.54 2.10", "B 0.39 -2.66 2.14", "B -2.17 -2.68 -0.43", "B 2.78 -0.02 2.08", "B -2.10 -0.02 -2.80", "As -3.22 1.31 0.73", "As -0.73 1.33 3.21", "B 2.73 -2.45 -0.36", "B 2.78 2.40 -0.33", "B 0.34 -2.45 -2.74", "B 0.32 2.40 -2.80", "As 1.52 -1.25 3.21", "As -0.83 3.58 0.82", "As -3.23 -1.26 -1.54", "B 2.70 -0.06 -2.72", "As 1.57 -3.70 0.84", "As -0.87 -3.71 -1.60", "As 1.53 3.54 -1.55", "As 3.91 -1.23 0.85", "As -0.87 -1.24 -3.93", "As 3.91 1.15 -1.54", "As 1.52 1.15 -3.93", "B 0.32 -0.03 4.39", "B -4.40 -0.05 -0.34"], "highest_saddle": ["Au 0.00 0.00 0.00", "B 1.07 1.79 0.12", "B -1.84 -1.01 0.43", "B 0.94 -0.58 -2.01", "As -0.85 0.01 2.21", "As -0.51 -2.26 -0.72", "As 2.31 0.56 -0.94", "As -2.84 0.38 -0.78", "B -1.58 1.61 -1.97", "As -0.34 2.87 -0.85", "B 0.81 -0.88 2.96", "As 1.97 -1.96 1.61", "As -0.36 0.45 -3.19", "B 3.24 -0.76 0.39", "B 0.79 -3.27 0.49", "B -1.68 1.66 2.96", "As 2.01 2.79 1.61", "As -2.90 -2.10 1.70", "B -1.67 -3.27 -2.01", "As 1.99 -1.97 -3.13", "As -2.77 2.78 1.63", "B -1.56 3.98 0.42", "B -3.99 1.58 0.45", "B 3.42 1.72 -2.10"]}, "warnings_in_any_run_including_those_set_aside": {"cutoff_below_recommended": "The cutoff of 420 eV is below the recommended 500 eV.", "lost_moment": "An atom or the cell lost its initial magnetic moment.", "neb_end_point": "The last end point has a residual force of 0.141 eV/Å, so the barrier from this end point is underestimated."}, "run_times": ["a first look at one charge, with several r²SCAN relaxations side by side, in our DFT code (65 atoms): 505 s on 16 vCPUs (AMD EPYC).", "a stretch of the search, which is many r²SCAN relaxations and elastic bands, in our DFT code, 7 runs (65 to 217 atoms): 1,379 to 7,507 s each on 16 vCPUs (AMD EPYC).", "r²SCAN single point, in our DFT code, 2 runs (65 atoms): 37 to 39 s each on 16 vCPUs (AMD EPYC).", "r²SCAN single point, at the higher cutoff and on the finer mesh, in our DFT code, 6 runs (217 atoms): 204 to 302 s each on 16 vCPUs (AMD EPYC).", "relaxations in r²SCAN and then in HSE06, in our DFT code, 3 runs (65 atoms): 128 to 171 s each on 16 vCPUs (AMD EPYC).", "elastic bands in r²SCAN and then in HSE06, with their ends' relaxations, in our DFT code, 3 runs (65 atoms): 764 to 1,336 s each on 16 vCPUs (AMD EPYC).", "HSE06 single point, in our DFT code (65 atoms): 121 s on 16 vCPUs (AMD EPYC).", "r²SCAN single points that test a closed shell against spin-polarised states, in our DFT code (217 atoms): 573 s on 16 vCPUs (AMD EPYC).", "r²SCAN and HSE06 single points that test a closed shell against spin-polarised states, in our DFT code, 2 runs (65 atoms): 624 to 703 s each on 16 vCPUs (AMD EPYC)."]}